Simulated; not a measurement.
{"formula": "La4ScMg", "space_group": "P4/mmm", "property": "magnetic ground state among collinear orders", "method": {"name": "r²SCAN", "program": "dft", "known_error": "On metals with no moment on V to Ni or in an f shell in our tests, it told rightly whether a magnet has a net moment or is an antiferromagnet in 4 of 7, gave moments to 7 of 18 that have no magnetic order, and made weak magnets' moments several times too large. Its competing phases and elements may have used any of our builds. Put on one zero, their energies agreed within 0.13 meV per atom in nine of ten, but about one magnetic run in fifty ended in another state."}, "notes": ["The moments are spins alone, and a site's is that within a sphere whose radius is about 0.4 of its atom's shortest bond.", "A label such as La1 counts that element's sites, in the structure's order.", "The polarisation is averaged over about 0.1 eV.", "r²SCAN can give a metal moments that are too large, or that the real one lacks, and can choose the wrong order."], "caution": "Some of these results are doubtful; see the notes after them.", "values": {"magnetic_order": "ferromagnetic", "kind_of_order_is_decided_in_this_method": true, "net_moment_μB_per_formula_unit": 0.26, "magnetisation_T": 0.015, "site_moments_μB": {"La1": -0.19, "La2": -0.05, "Sc": 0.73, "Mg": 0.11}, "spin_polarisation_at_fermi_level_percent": 19, "list_of_orders": [{"order": "parallel spins", "energy_meV_per_magnetic_atom": 0}, {"order": "spins opposed in none of the Sc–Sc pairs at 3.74 Å and half at 14.41 Å", "energy_meV_per_magnetic_atom": 17.8}, {"order": "spins opposed in none of the Sc–Sc pairs at 3.74 Å and all at 14.41 Å", "energy_meV_per_magnetic_atom": 32}, {"order": "spins opposed in half of the Sc–Sc pairs at 3.74 Å and all at 14.41 Å (0.3 μB on Sc)", "energy_meV_per_magnetic_atom": 66}]}, "structure": {"cell": {"a": 3.737, "c": 14.409}, "sites": [["La", "2g", 0, 0, 0.3438], ["La", "2h", 0.5, 0.5, 0.1644], ["Sc", "1a", 0, 0, 0], ["Mg", "1d", 0.5, 0.5, 0.5]], "relaxed_in": "r²SCAN", "starting_structure": "a calculated one from the Alexandria database"}, "ground_state": {"method": "r²SCAN", "program": "dft", "energy_above_hull_meV_per_atom": 52}, "notes_on_the_results": {"notes": ["By their coarse meshes of k-points, the list's energies can be several meV off.", "This is the lowest state found from eight collinear starts. The list's distances and energies, per Sc, are from rougher runs with fewer k-points, on the structure relaxed from parallel spins. With the two compared states relaxed and with the full k-points, the best other state of short period (spins opposed in none of the pairs at 3.74 Å and all at 14.41 Å) lies 27 meV per Sc higher. An order that turns over less often, as with two layers up and two down, or unevenly, as with one spin in four, lies closer to parallel spins, at +15.8 meV per Sc with the full k-points, but isn't counted as the best other state. The list leaves out further states, from +67 up."]}}